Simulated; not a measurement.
{"formula": "Bi4O4Se3", "space_group": "Amm2", "property": "Seebeck coefficient against doping and temperature", "of": {"carriers": "electrons"}, "method": {"name": "Boltzmann equation at a constant relaxation time, on r²SCAN's bands with spin–orbit coupling", "program": "The DFT code and BoltzTraP2 26.3.1", "known_error": "In our tests on 18 doped crystals with gaps under 1 eV in r²SCAN, it missed 76 measured coefficients by 24 μV/K in the median, and nine in ten by under 100. Our checks add no k-points between the lines that a note describes, so a value can occasionally be off by several times what they show, above all where many bands cross near an edge, as in a supercell."}, "notes": ["The undoped values hang on the gap, and the coefficient above all on the assumption that electrons and holes have the same relaxation time. At 300 K they hold only for a perfect crystal, since a real one's defects can outnumber so few carriers.", "Each mass is that of one parabolic band with as many electrons and the same conductivity or Seebeck coefficient. Those are of the electrons alone, and count the undoped crystal's own among them.", "The values without an axis are for grains of all orientations side by side.", "While one sign of carrier conducts, the coefficient depends on how the relaxation time changes with energy, and not on its length. The second set of values has scattering in proportion to the density of states, which in doped crystals missed measurements by more, nearly always falling short, and sometimes had the wrong sign.", "Doping only moves the Fermi level in the static crystal's bands, which is crude at 10²¹ per cm³. Phonon drag and polarons are left out, and whether the crystal can be so doped or so heated isn't calculated.", "The remaining notes are on the crystal's structure and ground state.", "The ground state's two gaps alone don't show whether spin–orbit coupling has inverted the bands.", "Without spin–orbit coupling, the gap in r²SCAN of a compound of Pb, Bi or Po can be far wider than the real one, as it is in PbTe and Bi₂Te₃.", "With spin–orbit coupling a gap in r²SCAN is usually too narrow, unless the bands are inverted, so it needn't be nearer the real one than the gap without."], "caution": "Some of these results are doubtful; see the notes after them.", "values": {"net_doping_per_cm3": [1e+18, 1e+19, 1e+20, 1e+21], "seebeck_coefficient_microvolt_per_K": {"300 K": [-480, -286, -112, -36], "600 K": [29, -322, -195, -70], "900 K": [74, -46, -236, -99]}, "seebeck_coefficient_with_scattering_by_density_of_states_microvolt_per_K": {"300 K": [-432, -240, -83, -20], "600 K": [-2, -279, -140, -28], "900 K": [85, -17, -169, -42]}, "seebeck_coefficient_by_axis_microvolt_per_K": {"a": {"300 K": [null, null, null, null], "600 K": [134, -292, -194, null], "900 K": [144, null, -242, -128]}, "b": {"300 K": [-493, -300, -127, -38], "600 K": [143, -315, -221, -73], "900 K": [134, 15, -252, -98]}, "c": {"300 K": [-474, -279, -102, -11], "600 K": [-468, -349, -160, -32], "900 K": [-373, -344, -202, -58]}}, "conductivity_over_relaxation_time_1e18_per_ohm_m_s": {"300 K": [0.032, 0.31, 2.9, 27], "600 K": [0.14, 0.32, 2.8, 25], "900 K": [0.85, 0.84, 2.8, 24]}, "conductivity_over_relaxation_time_by_axis_1e18_per_ohm_m_s": {"a": {"300 K": [null, null, 1.8, null], "600 K": [0.11, 0.2, 1.7, null], "900 K": [0.68, 0.63, 1.7, 17]}, "b": {"300 K": [0.034, 0.34, 3.6, 51], "600 K": [0.24, 0.42, 3.9, 47], "900 K": [1.6, 1.4, 4.2, 43]}, "c": {"300 K": [0.039, 0.39, 3.5, 12], "600 K": [0.079, 0.33, 2.9, 12], "900 K": [0.31, 0.45, 2.3, 12]}}, "undoped_seebeck_coefficient_microvolt_per_K": {"300 K": 254, "600 K": 140, "900 K": 87}, "undoped_seebeck_coefficient_with_scattering_by_density_of_states_microvolt_per_K": {"300 K": null, "600 K": 101, "900 K": 96}, "undoped_seebeck_coefficient_by_axis_microvolt_per_K": {"a": {"300 K": null, "600 K": 232, "900 K": 155}, "b": {"300 K": 477, "600 K": 242, "900 K": 146}, "c": {"300 K": -807, "600 K": -488, "900 K": -376}}, "undoped_conductivity_over_relaxation_time_1e18_per_ohm_m_s": {"300 K": 0.0014, "600 K": 0.15, "900 K": 0.86}, "undoped_conductivity_over_relaxation_time_by_axis_1e18_per_ohm_m_s": {"a": {"300 K": 0.0012, "600 K": 0.12, "900 K": 0.69}, "b": {"300 K": 0.0025, "600 K": 0.27, "900 K": 1.6}, "c": {"300 K": 0.00065, "600 K": 0.061, "900 K": 0.3}}, "undoped_carriers_of_each_sign_per_cm3": {"300 K": 1.6e+16, "600 K": 1.9e+18, "900 K": 1.2e+19}, "fermi_level_above_the_conduction_band_bottom_eV": {"300 K": [-0.08, -0.02, 0.08, 0.33], "600 K": [-0.17, -0.09, 0.05, 0.31], "900 K": [-0.18, -0.15, 0.0, 0.29]}, "conductivity_mass_in_electron_masses": {"300 K": [0.89, 0.9, 0.96, 1.0], "600 K": [0.97, 0.97, 1.0, 1.1], "900 K": [1.0, 1.0, 1.0, 1.2]}, "seebeck_mass_in_electron_masses": {"300 K": [0.91, 0.91, 0.89, 1.2], "600 K": [0.96, 0.96, 0.99, 1.2], "900 K": [1.0, 1.0, 1.1, 1.2]}, "highest_power_factor_over_relaxation_time_1e10_W_per_m_K2_s": {"300 K": 5.4, "600 K": 15, "900 K": 25}, "doping_at_that_power_factor_per_cm3": {"300 K": 6e+20, "600 K": 6e+20, "900 K": 6e+20}, "seebeck_coefficient_at_that_power_factor_microvolt_per_K": {"300 K": -56, "600 K": -100, "900 K": -131}, "with_a_coefficient_of_at_least_100_microvolt_per_K": {"highest_power_factor_over_relaxation_time_1e10_W_per_m_K2_s": {"300 K": 3.9}, "doping_at_that_power_factor_per_cm3": {"300 K": 6e+19}, "seebeck_coefficient_at_that_power_factor_microvolt_per_K": {"300 K": -146}}, "gap_of_these_bands_eV": 0.38}, "structure": {"cell": {"a": 8.379, "b": 3.923, "c": 13.282}, "sites": [["Bi", "2a", 0, 0, 0], ["Bi", "2b", 0.5, 0, 0.0165], ["Bi", "4c", 0.2324, 0, 0.6879], ["O", "2a", 0, 0, 0.5824], ["O", "2b", 0.5, 0, 0.612], ["O", "4c", 0.2402, 0, 0.0848], ["Se", "2a", 0, 0, 0.2969], ["Se", "4c", 0.3542, 0, 0.3516]], "relaxed_in": "r²SCAN", "starting_structure": "a calculated one, made by putting other elements into a structure from the Materials Project or the Crystallography Open Database and relaxing it with the learned potential PET-OMat"}, "ground_state": {"method": "r²SCAN", "program": "dft", "energy_above_hull_meV_per_atom": 49, "magnetic_order": "none"}, "notes_on_the_results": {"notes": ["The undoped crystal's own electrons and holes change the coefficient by 10 μV/K or more up to 10¹⁹ per cm³ at 600 K and up to 10²⁰ at 900 K, and the second set's often at heavier doping and lower temperature too. Those values, of which some even have their sign reversed, hang on the gap, and on giving electrons and holes the same relaxation time. r²SCAN usually makes a gap too narrow. HSE06 gives these bands a gap of 0.71 eV.", "The bands have a gap of 0.38 eV, against a gap of 0.91 eV without spin–orbit coupling.", "Within 0.3 eV of their bottom, the conduction bands have minima at a point near k = (0.31, 0, 1) (2 valleys, with one spin). Here k is in the reciprocal axes of the conventional cell. Valleys with a barrier of under 15 meV between them count as one. Where the coupling parts the spins, a valley that is named for a point may lie beside it. Where two bands cross, the interpolation can make the crossing look like a valley.", "The sums count the calculated bands' states within 1.2 eV of the band edges, with BoltzTraP2's limit on the Fermi function's argument (fd._FD_XMAX) set to 60. For the second set, our script finds the mean squared velocity at each energy in bins of 0.005 meV, on up to eight randomly shifted k-meshes.", "BoltzTraP2 interpolated the bands from 545 k-points that symmetry leaves distinct, and misses further points near the edges by about 1 meV. The crystal's lattice planes lie up to 8.4 Å apart, so each k-point near a band edge was put on a line of 16 across the zone, at right angles to those planes. As a check, the sums were repeated with lines of half as many, and with a Fourier series that is smoother from one line to the next, each time with other random shifts. That changes the given tables of Seebeck coefficients and conductivities by 5% or less, with a coefficient's size taken as at least 86 μV/K and at most 500. Any that it changes by over 5%, or doesn't give, is null, as is an axis's coefficient wherever its conductivity is. So is any mass or power factor that rests on one, or itself changes by over 10%, or whose best doping isn't settled.", "The highest power factor is sought among the dopings of 10¹⁷ to 10²¹ per cm³ that give the coefficient the carriers' own sign, and leave the Fermi level within 0.5 eV of the gap. At 300 K its coefficient is under 100 μV/K in size, so the carriers' own conduction of heat would leave a poor thermoelectric."]}, "run_times": {"this_property": ["r²SCAN+SOC single point with band energies, 6 runs (11 atoms, 96 k-points): from 26 s (bands at 9 k-points) to 3.0 min (bands at 173 k-points) on 16 vCPUs, summing to 7.9 min.", "BoltzTraP2, band interpolation and Boltzmann transport, 3 runs (11 atoms, 12 bands): from 34 s to 57 s (both of those: 545 irreducible k-points) on 4 vCPUs (AMD EPYC), summing to 2.4 min.", "BoltzTraP2, band interpolation and search for valleys (11 atoms, 12 bands, 205 irreducible k-points): 9 s on 4 vCPUs (Intel Xeon).", "Together these used 2.3 vCPU-hours."]}}